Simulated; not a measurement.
{"formula": "AgRuO3", "space_group": "R-3c", "property": "band gap", "method": {"name": "HSE06, without phonons or spin–orbit coupling", "program": "dft", "known_error": "In our one test on a magnet of a 4d or 5d metal HSE06's gap was about 2 eV wider than the measured one, and in 44 magnetic insulators of 3d metals it missed by 0.7 eV on average."}, "notes": ["HSE06's band edges were sought on its k-mesh, at points where the ground state's bands lie at or near their edges, and where its own levels pointed to a narrower gap. So a place that symmetry doesn't fix is usually taken from those bands, and is only rough.", "Coordinates of k are in the reciprocal axes of the conventional cell.", "The remaining notes are on the crystal's structure and ground state.", "r²SCAN can choose the wrong magnetic order, or give one to a crystal that really has none."], "caution": "The crystal's structure or ground state is in some doubt; see the notes after the results.", "values": {"band_gap_eV": 1.67, "gap_type": "direct", "valence_top_at": "near k = (0.32, 0.32, 0)", "conduction_bottom_at": "near k = (0.32, 0.32, 0)", "least_direct_gap_eV": 1.67}, "structure": {"cell": {"a": 5.23, "c": 32.234}, "sites": [["Ag", "12c", 0, 0, 0.0694], ["Ru", "12c", 0, 0, 0.1687], ["O", "36f", 0.006, 0.3833, 0.0331]], "relaxed_in": "r²SCAN", "starting_structure": "a calculated one from the Open Quantum Materials Database"}, "ground_state": {"method": "r²SCAN", "program": "dft", "energy_above_hull_meV_per_atom": 0, "band_gap_eV": 0.6, "magnetic_order": "antiferromagnetic"}, "notes_on_the_results": {"notes": ["The remaining notes are on the crystal's structure and ground state.", "The ground state leaves out spin–orbit coupling, which is strong on Ru, and can change or remove the moments, and with them the order and any gap."]}, "run_times": {"this_property": ["HSE06 single point with band energies (20 atoms, 32 k-points, bands at 4 k-points, spin-polarised): 2.0 min on 16 vCPUs (AMD EPYC)."]}}